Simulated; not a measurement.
{"material": "amorphous SiO₂/largely crystalline HfO₂ with an oxide layer of 50% Sm and 50% Te", "family": "dipole layers between amorphous silica and largely crystalline hafnia", "design": {"dopant": "Sm", "codopant": "Te", "share": 50}, "added_cations_1e14_per_cm2": {"Sm": 3.63, "Te": 3.63}, "method": "Learned potentials made this structure. NEP89 quenched the two films, and PET-MAD relaxed them, and then, with every mass set to 25 u, melted the middle of the stack at 5000 K, held it at 3200 K for 4.5 ps, cooled it to 1400 K in 9 ps and then to 100 K, and relaxed it. r²SCAN in our DFT code at 500 eV (PAW, Γ point, dipole correction) then relaxed it for up to 12 steps, towards 0.12 eV/Å. Atoms tagged 0 stayed where the potentials put them, and those tagged 2 moved as one body. The undoped stacks' and crystalline oxides' values were calculated beforehand in our DFT code, with the same PAW files. A threshold shift is the vacuum step of a blank, which is the same stack with a layer of HfO₂, less this stack's. The learned potential is poor for open 4f shells, so it melted Y in place of Sm, and only the DFT relaxation tells the two apart. There Sm is trivalent, with its 4f electrons held in the core, so their levels are left out of the gap.", "check_against_measurements": "This method missed its check: for six elements, differences between mean shifts were 0.32 V off, where 0.25 was allowed and predicting no change gives 0.44. That supports a large change's direction, and not its size. The other quantities are unchecked. No measured shift was compared for Sm. No measured shift was compared for Te.", "limits": "There is no silicon channel, gate metal or fixed charge, and the layer was put at the interface by hand. The potentials have no explicit long-range electrostatics. PET-MAD's energies favour large dipoles more than r²SCAN's do, so it probably exaggerates differences between layers. The slab's free faces can set its gap. The melt's height is fixed by an assumed volume for each oxide, which the added thickness mostly repeats.", "note": "This is one small glass. Its step scatters from glass to glass by 0.6 to 1.2 V, depending on the layer, so only the mean of many is a prediction. A state's shares are as our DFT code divides it among the atoms, and another division would give other shares.", "caution": "Some of these results are doubtful; see the notes after them.", "zero_of_the_shifts": "The blank only adds HfO₂ to HfO₂, which should shift nothing, yet its vacuum step lies 0.26 ± 0.05 V from that of the stack with no layer, for an unknown cause. So the zero of these shifts is unsure by about that much, and those from the blank were mostly more negative than the measured ones.", "threshold_shift_of_all_cells_V": {"mean": -0.492, "standard_error": 0.078, "cells": 128, "mean_from_the_stack_with_no_layer": -0.228}, "r2SCAN": {"vacuum_step_hafnia_less_silica_eV": -0.287, "slab_gap_eV": 2.903, "highest_filled_state_shares": {"O": 0.95, "Si": 0.0, "Hf": 0.05, "Sm": 0.0, "Te": 0.0}, "lowest_empty_state_shares": {"O": 0.47, "Si": 0.01, "Hf": 0.05, "Sm": 0.01, "Te": 0.46}, "threshold_shift_V": -0.98, "largest_force_left_eV_per_angstrom": 0.08, "dopants": {"Sm": {"effective_coordination_number": 5.39, "oxygen_bond_angstrom": 2.3, "share_of_its_oxygens_on_Si": 0.5, "share_of_its_oxygens_on_Hf": 0.45}, "Te": {"effective_coordination_number": 3.21, "oxygen_bond_angstrom": 1.931, "share_of_its_oxygens_on_Si": 0.23, "share_of_its_oxygens_on_Hf": 0.54}}, "Si_O_Si_bridges": 39, "oxygens_on_one_Si": 17, "O_O_bonds": 0}, "structure_from_the_learned_potentials": {"cell_angstrom": [10.5, 10.5, 30.0], "elements": "O O Si O O O O O O Si Si O Si Si Si O O O Si O O O Si O O O Si Si O O Si O O O Si O Si O O Si O O O O O Si O Si O Si Si O O Si Si Si O O O O O Si O O O O Si Si O O O O Hf O O Hf Hf O O Hf O O O Hf O O O O O O O O O Hf O O O Hf Hf O O Hf O Hf O O Hf O Hf O Hf O O O Hf O Hf Hf O O O O O Hf Hf O Hf Hf Hf Hf O O O O O O Hf O O O O Hf O O O O O Sm O Te Sm O O Te O Te O Te O Sm O Sm O O O O", "tags": "0111101110000010111110111110000101101110001000100110001101101110110101012112212111112221121122221122211112222121211112222211211211111122112222221111111111111111111111", "positions_angstrom": [[4.499, 5.243, 8.176], [1.998, 2.408, 9.705], [2.905, 2.971, 10.915], [7.2, 6.375, 12.39], [2.875, 8.246, 12.159], [5.368, 9.921, 8.005], [5.787, 5.209, 10.381], [0.56, 0.377, 11.986], [9.93, 6.165, 10.687], [0.792, 3.009, 8.826], [7.914, 2.068, 6.552], [8.447, 5.785, 8.685], [2.76, 0.124, 5.811], [0.438, 2.083, 6.041], [9.147, 4.938, 9.953], [2.792, 8.955, 5.398], [6.752, 4.236, 18.348], [7.859, 0.476, 15.058], [0.619, 10.301, 17.801], [8.066, 4.337, 10.976], [9.702, 9.084, 10.336], [0.823, 3.657, 5.657], [2.91, 8.121, 10.575], [6.283, 1.154, 9.99], [6.554, 9.202, 13.741], [6.522, 1.409, 12.818], [1.289, 1.437, 12.987], [3.788, 9.513, 8.199], [1.086, 4.467, 8.107], [6.609, 2.054, 5.547], [2.963, 7.455, 6.229], [3.947, 6.971, 10.125], [4.731, 3.863, 5.921], [4.294, 2.192, 11.246], [4.34, 5.475, 9.767], [4.02, 1.155, 5.393], [3.946, 7.04, 15.466], [0.71, 4.95, 13.91], [8.594, 10.322, 12.529], [8.201, 5.135, 7.228], [9.337, 1.757, 5.799], [6.716, 5.608, 6.659], [8.288, 3.188, 13.682], [8.079, 3.522, 7.256], [2.84, 0.066, 7.431], [6.01, 0.874, 8.421], [3.271, 4.487, 10.52], [5.057, 2.26, 6.079], [9.622, 5.495, 6.458], [6.74, 2.948, 13.651], [5.453, 1.084, 11.358], [3.342, 8.028, 7.706], [1.396, 0.926, 5.351], [5.08, 5.308, 6.646], [10.478, 7.668, 10.794], [6.771, 5.059, 11.627], [7.493, 1.018, 7.742], [10.39, 8.226, 12.396], [1.969, 2.722, 12.22], [1.676, 6.366, 6.246], [1.416, 7.666, 10.1], [7.406, 0.033, 13.588], [10.0, 3.544, 9.684], [4.261, 6.503, 5.848], [3.351, 9.474, 9.761], [6.031, 3.993, 12.663], [0.707, 5.04, 6.595], [9.918, 9.735, 11.841], [0.707, 1.94, 7.623], [2.542, 0.654, 13.727], [5.08, 1.998, 7.692], [5.0, 10.166, 11.76], [9.05, 4.735, 23.11], [5.67, 9.134, 20.928], [8.7, 8.32, 15.956], [3.798, 2.148, 24.215], [7.298, 2.149, 24.217], [6.254, 2.173, 20.159], [5.547, 6.097, 24.59], [0.347, 9.092, 20.428], [2.17, 10.001, 21.043], [1.654, 7.526, 20.581], [2.113, 5.531, 18.867], [7.531, 8.162, 20.55], [0.294, 8.871, 22.834], [9.051, 3.293, 24.639], [3.798, 8.871, 22.831], [4.211, 1.041, 18.123], [6.978, 6.576, 16.659], [3.802, 6.149, 22.632], [10.213, 4.604, 18.822], [8.828, 5.657, 15.135], [7.292, 8.87, 22.832], [9.042, 9.983, 23.117], [7.296, 6.151, 22.632], [9.043, 0.849, 24.589], [7.127, 1.071, 17.812], [0.276, 5.806, 20.39], [5.546, 9.987, 23.12], [7.302, 3.62, 22.823], [2.047, 3.29, 24.633], [2.9, 1.016, 19.595], [7.112, 6.567, 19.53], [5.755, 6.053, 18.204], [9.024, 4.784, 21.033], [0.298, 6.151, 22.63], [5.55, 4.737, 23.108], [5.547, 0.852, 24.596], [0.295, 7.394, 24.22], [7.603, 9.307, 18.796], [3.796, 7.395, 24.22], [1.862, 4.754, 21.111], [9.042, 8.539, 24.644], [5.578, 4.646, 20.979], [8.153, 10.146, 16.88], [9.531, 7.489, 20.501], [7.319, 3.925, 20.27], [0.296, 2.148, 24.214], [2.046, 6.095, 24.586], [3.8, 3.619, 22.822], [2.046, 0.848, 24.587], [0.294, 0.9, 22.63], [4.393, 6.645, 19.707], [7.507, 0.756, 19.876], [7.293, 7.395, 24.221], [8.894, 9.936, 20.949], [9.864, 3.678, 14.692], [2.046, 9.982, 23.115], [3.663, 8.255, 20.624], [3.644, 4.662, 20.276], [1.816, 10.375, 16.802], [3.44, 9.369, 19.068], [1.766, 2.764, 18.224], [3.478, 2.712, 20.25], [3.804, 0.9, 22.632], [2.046, 8.538, 24.643], [10.208, 2.725, 18.364], [9.689, 3.268, 16.566], [7.294, 0.901, 22.633], [0.298, 3.62, 22.82], [5.543, 8.542, 24.649], [2.05, 4.734, 23.108], [9.046, 6.097, 24.588], [5.549, 3.295, 24.635], [2.91, 5.818, 15.114], [0.832, 0.695, 19.2], [5.996, 2.827, 15.075], [5.546, 2.552, 17.408], [0.539, 6.696, 16.18], [9.007, 6.583, 16.798], [4.232, 9.178, 13.451], [0.332, 2.057, 14.095], [3.046, 8.379, 15.235], [3.951, 1.969, 14.471], [9.812, 0.61, 17.229], [1.263, 6.665, 14.421], [8.792, 2.253, 19.741], [2.324, 4.406, 17.376], [4.202, 4.391, 18.051], [7.204, 7.164, 14.312], [5.07, 7.098, 14.339], [3.765, 9.659, 16.979], [4.669, 0.361, 15.189], [0.15, 8.889, 18.411], [4.442, 7.178, 16.988], [3.456, 2.72, 16.089]]}, "structure_after_r2SCAN": {"cell_angstrom": [10.5, 10.5, 30.0], "elements": "O O Si O O O O O O Si Si O Si Si Si O O O Si O O O Si O O O Si Si O O Si O O O Si O Si O O Si O O O O O Si O Si O Si Si O O Si Si Si O O O O O Si O O O O Si Si O O O O Hf O O Hf Hf O O Hf O O O Hf O O O O O O O O O Hf O O O Hf Hf O O Hf O Hf O O Hf O Hf O Hf O O O Hf O Hf Hf O O O O O Hf Hf O Hf Hf Hf Hf O O O O O O Hf O O O O Hf O O O O O Sm O Te Sm O O Te O Te O Te O Sm O Sm O O O O", "tags": "0111101110000010111110111110000101101110001000100110001101101110110101012112212111112221121122221122211112222121211112222211211211111122112222221111111111111111111111", "positions_angstrom": [[4.499, 5.243, 8.176], [1.984, 2.4, 9.716], [2.875, 2.95, 10.949], [7.159, 6.368, 12.447], [2.826, 8.254, 12.153], [5.368, 9.921, 8.005], [5.754, 5.288, 10.399], [0.488, 0.398, 12.06], [9.891, 6.199, 10.727], [0.792, 3.009, 8.826], [7.914, 2.068, 6.552], [8.447, 5.785, 8.685], [2.76, 0.124, 5.811], [0.438, 2.083, 6.041], [9.139, 4.962, 9.97], [2.792, 8.955, 5.398], [6.59, 4.282, 18.715], [7.727, 0.527, 15.271], [0.469, 10.341, 18.112], [8.038, 4.36, 10.976], [9.555, 9.115, 10.486], [0.823, 3.657, 5.657], [2.838, 8.143, 10.571], [6.24, 1.167, 10.0], [6.462, 9.258, 13.903], [6.479, 1.428, 12.923], [1.218, 1.472, 13.05], [3.788, 9.513, 8.199], [1.086, 4.467, 8.107], [6.609, 2.054, 5.547], [2.963, 7.455, 6.229], [3.803, 6.944, 10.095], [4.731, 3.863, 5.921], [4.251, 2.159, 11.307], [4.301, 5.474, 9.768], [4.02, 1.155, 5.393], [3.869, 7.104, 15.714], [0.706, 4.908, 14.251], [8.577, 10.322, 12.784], [8.201, 5.135, 7.228], [9.337, 1.757, 5.799], [6.716, 5.608, 6.659], [8.184, 3.27, 13.873], [8.079, 3.522, 7.256], [2.84, 0.066, 7.431], [6.01, 0.874, 8.421], [3.273, 4.452, 10.531], [5.057, 2.26, 6.079], [9.622, 5.495, 6.458], [6.649, 2.989, 13.707], [5.428, 1.067, 11.387], [3.342, 8.028, 7.706], [1.396, 0.926, 5.351], [5.08, 5.308, 6.646], [10.403, 7.718, 10.875], [6.741, 5.076, 11.635], [7.493, 1.018, 7.742], [10.372, 8.239, 12.49], [1.905, 2.729, 12.234], [1.676, 6.366, 6.246], [1.309, 7.788, 10.111], [7.335, 0.078, 13.779], [10.003, 3.571, 9.689], [4.261, 6.503, 5.848], [3.344, 9.479, 9.757], [5.998, 3.991, 12.638], [0.707, 5.04, 6.595], [9.847, 9.749, 11.986], [0.707, 1.94, 7.623], [2.46, 0.711, 13.814], [5.08, 1.998, 7.692], [5.026, 10.139, 11.792], [8.935, 4.815, 23.422], [5.579, 9.201, 21.237], [8.555, 8.332, 16.259], [3.684, 2.229, 24.527], [7.184, 2.23, 24.529], [6.15, 2.168, 20.543], [5.433, 6.178, 24.902], [0.24, 9.15, 20.764], [2.048, 10.088, 21.343], [1.56, 7.605, 20.903], [1.976, 5.635, 19.193], [7.434, 8.222, 20.859], [0.18, 8.952, 23.146], [8.936, 3.373, 24.951], [3.683, 8.951, 23.143], [4.019, 1.199, 18.377], [6.89, 6.456, 16.885], [3.688, 6.23, 22.944], [10.123, 4.634, 19.087], [8.818, 5.666, 15.379], [7.178, 8.95, 23.144], [8.928, 10.064, 23.429], [7.182, 6.231, 22.944], [8.929, 0.93, 24.901], [6.941, 1.074, 18.058], [0.162, 5.859, 20.694], [5.431, 10.068, 23.432], [7.188, 3.701, 23.135], [1.933, 3.371, 24.945], [2.781, 1.128, 19.904], [7.011, 6.691, 19.756], [5.647, 6.114, 18.503], [8.914, 4.822, 21.322], [0.184, 6.232, 22.942], [5.436, 4.818, 23.42], [5.432, 0.933, 24.908], [0.18, 7.474, 24.532], [7.51, 9.344, 19.055], [3.682, 7.476, 24.532], [1.741, 4.808, 21.421], [8.928, 8.619, 24.956], [5.467, 4.72, 21.293], [7.993, 10.178, 17.126], [9.424, 7.544, 20.832], [7.186, 3.911, 20.623], [0.182, 2.228, 24.526], [1.932, 6.176, 24.898], [3.686, 3.7, 23.134], [1.932, 0.929, 24.899], [0.18, 0.981, 22.942], [4.28, 6.733, 19.998], [7.392, 0.779, 20.126], [7.178, 7.475, 24.533], [8.768, 10.002, 21.229], [9.786, 3.663, 14.913], [1.932, 10.063, 23.427], [3.563, 8.352, 20.934], [3.531, 4.755, 20.606], [1.631, 10.403, 17.069], [3.408, 9.509, 19.4], [1.673, 2.853, 18.546], [3.408, 2.809, 20.541], [3.69, 0.981, 22.944], [1.932, 8.618, 24.954], [10.109, 2.758, 18.639], [9.686, 3.25, 16.787], [7.179, 0.981, 22.945], [0.184, 3.701, 23.132], [5.429, 8.622, 24.961], [1.936, 4.815, 23.42], [8.932, 6.178, 24.9], [5.434, 3.375, 24.947], [2.837, 5.859, 15.426], [0.711, 0.778, 19.475], [5.827, 2.936, 15.097], [5.408, 2.655, 17.554], [0.461, 6.757, 16.466], [8.872, 6.588, 17.055], [4.096, 9.255, 13.569], [0.24, 2.11, 14.136], [2.914, 8.395, 15.436], [3.825, 2.11, 14.626], [9.635, 0.622, 17.554], [1.184, 6.652, 14.739], [8.65, 2.3, 19.961], [2.147, 4.516, 17.714], [4.036, 4.507, 18.312], [7.147, 7.15, 14.439], [4.964, 7.123, 14.555], [3.667, 9.755, 17.223], [4.553, 0.531, 15.37], [0.062, 8.928, 18.753], [4.404, 7.285, 17.223], [3.295, 2.835, 16.23]]}, "notes_on_the_results": {"known_limit": "Where our DFT code holds a lanthanide's 4f shell in the core, it uses pslibrary's PAW files with an added f projector. That projector was set by agreement with VASP, so a repeat in VASP isn't wholly independent. "}, "run_times": ["melt and quench of 2 cells with the learned potential PET-MAD, 64 runs (166 atoms): 2,149 to 7,914 s each on 4 vCPUs (AMD EPYC, Intel Xeon).", "r²SCAN relaxation in our DFT code, 128 runs (166 atoms): 129 to 959 s each on 16 vCPUs (AMD EPYC, Intel Xeon).", "HSE06 single point in our DFT code, 4 runs (166 atoms): 522 to 1,186 s each on 16 vCPUs (AMD EPYC, Intel Xeon)."]}